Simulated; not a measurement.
{"formula": "ScZrSe2", "space_group": "Imm2", "property": "orbital make-up of the electronic states", "method": {"name": "r²SCAN, with Löwdin's projections of the states", "program": "our DFT code", "known_error": "In our tests on 61 crystals, our DFT code and VASP agreed within 0.05 eV on a centre and 1 point on a share nine times in ten, but another choice of orbitals often changes a share by 10 to 60% of itself, and typically moves a centre by 0.1 eV, or by 0.3 for an early metal's d and 0.7 for a metal's p."}, "notes": ["Our DFT code projects the states on free atoms' orbitals, made orthogonal by Löwdin's method, and our own script averages over energy, so counts and shares are approximate.", "A shell's centre is the mean energy of the middle 80% of its filled states, over all its element's atoms, and its marks are the means around their 10% and 90% points. Its count includes its share of the bonds, so a formally empty shell has one too.", "Energies are from the Fermi level, and states are counted down to −17 eV. A shell may have gaps between its marks, so its centre is a mean and needn't be a level. Weight in a distant band can pull a mark far out, and the centre too.", "Densities of states are of both spins, and are converged to about 5%, except beside narrow peaks and in dips. Those at the Fermi level are averaged over about 0.1 eV, so beside a steep edge they take in its tail.", "The rest of the states lies in shells that aren't named, such as most elements' outer s, or in no orbital, as between the atoms. Most metals' empty p shells aren't projected on, so their neighbours' counts and shares take in part of that weight.", "The d shell of Sc is wide enough to take in part of the neighbours' states, so its weight in the filled states and at the Fermi level can be too high.", "These states are calculated without spin–orbit coupling, which would split Se 4p.", "The remaining notes are on the crystal's structure and ground state.", "r²SCAN can give a metal moments that are too large, or that the real one lacks, and can choose the wrong order."], "caution": "The crystal's structure or ground state is in some doubt; see the notes after the results.", "structure": {"cell": {"a": 3.575, "b": 3.623, "c": 12.573}, "sites": [["Sc", "2a", 0, 0, 0], ["Zr", "2b", 0, 0.5, 0.258], ["Se", "2a", 0, 0, 0.4209], ["Se", "2b", 0, 0.5, 0.6688]], "relaxed_in": "r²SCAN", "starting_structure": "a calculated one from the Alexandria database"}, "values": {"filled_shells": {"Sc 3d": {"electrons_per_atom": 1.9, "centre_eV": -2.54, "lower_mark_eV": null, "upper_mark_eV": -0.3}, "Zr 4d": {"electrons_per_atom": 3.1, "centre_eV": -2.6, "lower_mark_eV": null, "upper_mark_eV": -0.3}, "Se 4p": {"electrons_per_atom": 4.6, "centre_eV": -4.61, "lower_mark_eV": -6.2, "upper_mark_eV": -3.2}}, "states_at_the_fermi_level_per_eV_per_atom": 0.33, "mean_states_per_eV_per_atom_in_ranges_from_the_fermi_level": {"−1.5 to 0 eV": 0.49, "−0.3 to 0 eV": 0.58, "0 to 0.3 eV": 0.37, "0 to 1.5 eV": 0.45}, "shares_at_the_fermi_level_percent": {"Sc 3d": 45, "Zr 4d": 42, "Se 4p": 5, "the rest": 8}, "states_at_the_fermi_level_per_eV_per_atom_of_its_element": {"Sc 3d": 0.59, "Zr 4d": 0.57, "Se 4p": 0.036}}, "ground_state": {"method": "r²SCAN", "program": "our DFT code", "energy_above_hull_meV_per_atom": 80, "magnetic_order": "ferromagnetic", "kind_of_order_is_decided_in_this_method": false}, "notes_on_the_results": {"notes": ["Part of Sc 3d lies far down, among the s bands, which pull its lower mark down to −8.3 eV, so that isn't given as a value.", "Part of Zr 4d lies far down, among the s bands, which pull its lower mark down to −8.3 eV, so that isn't given as a value.", "Within 1.5 eV of the Fermi level the density of states, per eV and atom and averaged over about 0.1 eV, is highest (1.12) at −0.35 eV. It stays above half of that from −0.78 to −0.18 eV. Within 1.5 eV of the Fermi level it is lowest (0.052) at the lower end of that range.", "The remaining notes are on the crystal's structure and ground state.", "The magnetic order is undecided, since the lowest states are too close to rank with confidence."]}, "run_times": {"this_property": ["Our DFT code, r²SCAN single point with density of states (4 atoms, 10×10×10 k-mesh, 19×19×19 k-mesh for the density of states, spin-polarised): 65 s on 16 vCPUs (AMD EPYC)."]}}